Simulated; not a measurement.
{"formula": "Cs3AlSb2", "space_group": "Ibam", "property": "Bader charges", "method": {"name": "r²SCAN+rVV10, with Bader's analysis of the density", "program": "our DFT code", "known_error": "In our tests on over 100 crystals, our DFT code's and VASP's mean charges of an element differed by 0.01 e in the median, and by about 0.3 e at most, in perchlorates, where our DFT code's match a calculation with all the electrons."}, "notes": ["A Bader charge is not an oxidation state: in a salt it's usually smaller, and in an alloy it also counts how the atoms share the space.", "Our own script averages the atoms' charges, and gives any maximum of the density on a bond between two like atoms of a non-metal or metalloid to those atoms.", "The values leave out spin–orbit coupling.", "The remaining notes are on the crystal's structure and ground state.", "Without spin–orbit coupling, a narrow gap in r²SCAN+rVV10 of a compound of Sb, Te, Hg or Tl can be too wide as well as too narrow."], "values": {"mean_charges_e": {"Cs": 0.68, "Al": 1.53, "Sb": -1.79}, "mean_basin_volumes_Å3": {"Cs": 42.4, "Al": 12.1, "Sb": 57.9}}, "structure": {"cell": {"a": 8.883, "b": 16.055, "c": 7.36}, "sites": [["Cs", "4a", 0, 0, 0.25], ["Cs", "8j", 0.2209, 0.3279, 0], ["Al", "4b", 0.5, 0, 0.25], ["Sb", "8j", 0.1678, 0.5887, 0]], "relaxed_in": "r²SCAN+rVV10", "starting_structure": "a calculated one from the Open Quantum Materials Database"}, "ground_state": {"method": "r²SCAN+rVV10", "program": "our DFT code", "energy_above_hull_meV_per_atom": 17, "magnetic_order": "none"}, "notes_on_the_results": {"notes": ["The basins leave out 3% of the cell, where the density is under 0.001 electrons per bohr³."]}, "run_times": {"this_property": ["Our DFT code, r²SCAN+rVV10 single point with Bader charges (12 atoms, 75 k-points): 85 s on 4 vCPUs (Intel Xeon)."]}}